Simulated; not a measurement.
{"formula": "Ti3CoN", "space_group": "Cmcm", "property": "plasma frequency and Fermi velocity", "method": {"name": "r²SCAN", "program": "The DFT code and BoltzTraP2 26.3.1", "known_error": "In our tests on 28 metals, its plasma frequencies missed the measured ones by 13% in the median and were mostly too high, most of all in the magnets Fe and FeSn, at 1.7 and 2.6 times the measured."}, "notes": ["BoltzTraP2 interpolated the bands from 736 irreducible k-points. The sums over the Fermi surface are at 300 K, without spin–orbit coupling. The plasma frequency is Drude's, unscreened. All electrons are taken to have one mean free path λ, which isn't calculated. Correlations that make electrons heavier are left out.", "These are the figures of the magnetic order that is given, and can change much with that order.", "The remaining notes are on the crystal's structure and ground state.", "r²SCAN can give a metal moments that are too large, or that the real one lacks, and can choose the wrong order."], "caution": "The crystal's structure or ground state is in some doubt; see the notes after the results.", "structure": {"cell": {"a": 2.988, "b": 10.444, "c": 8.079}, "sites": [["Ti", "4c", 0, 0.0596, 0.25], ["Ti", "8f", 0, 0.3691, 0.0607], ["Co", "4c", 0, 0.7469, 0.25], ["N", "4a", 0, 0, 0]], "relaxed_in": "r²SCAN", "starting_structure": "a calculated one from the Alexandria database"}, "values": {"plasma_frequency_eV": 2.46, "rms_fermi_velocity_1e5_m_per_s": 2.63, "resistivity_times_mean_free_path_1e-16_ohm_m2": 22.7, "lowest_plasma_frequency_eV": 1.88, "highest_plasma_frequency_eV": 3.28, "resistivity_times_mean_free_path_along_best_axis_1e-16_ohm_m2": 13.4, "resistivity_times_mean_free_path_along_worst_axis_1e-16_ohm_m2": 35.2}, "ground_state": {"method": "r²SCAN", "program": "dft", "energy_above_hull_meV_per_atom": 34, "magnetic_order": "antiferromagnetic", "kind_of_order_is_decided_in_this_method": false}, "notes_on_the_results": {"notes": ["The plasma frequency is 3.28 eV along a, 1.96 along c and 1.88 along b, with a root mean square of 2.46. On their own k-mesh, these sums have 0.42 states per eV and atom at the Fermi level.", "The resistivity times λ is 13.4 × 10⁻¹⁶ Ω m² along a, 34.4 along c and 35.2 along b, with a harmonic mean of 22.7.", "The remaining notes are on the crystal's structure and ground state.", "The magnetic order is undecided, since the lowest states are too close to rank with confidence."]}, "run_times": {"this_property": ["r²SCAN single point with band energies, 5 runs (10 atoms, 800 k-points, spin-polarised): from 32 s (bands at 306 k-points) to 75 s (bands at 736 k-points) on 16 vCPUs (AMD EPYC), summing to 4.0 min.", "BoltzTraP2, band interpolation and Boltzmann transport, 3 runs (10 atoms, 12 bands): from 6 s (134 irreducible k-points) to 9 s (736 irreducible k-points) on 4 vCPUs (AMD EPYC), summing to 21 s.", "Together these used 65 vCPU-minutes."]}}